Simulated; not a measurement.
{"formula": "HgRh2Se4", "space_group": "Fd-3m", "property": "relaxed structure and formation energy", "method": {"name": "r²SCAN", "program": "dft", "known_error": "On compounds other than oxides and halides in our tests, it missed measured formation enthalpies by 0.06 eV per atom and volumes by 1.6% on average. Its competing phases and elements may have used any of our builds. Put on one zero, their energies agreed within 0.13 meV per atom in nine of ten, but about one magnetic run in fifty ended in another state."}, "notes": ["A learned potential took the relaxation's first steps, and DFT finished it. No distortion of lower symmetry was looked for, except any that an order of spins or orbitals brings, so the crystal may be unstable against one.", "The values with spin–orbit coupling rest on a further run, with no atom moved. All the others leave it out.", "The hull is built from a list of measured and predicted phases of these elements, in the same method. Most of those were relaxed by a learned potential and then loosely by DFT, which in a few left the potential's cell as it was.", "In our tests the cohesive energies of 22 transition metals missed by 0.4 eV per atom on average, and a compound carries its elements' errors in proportion.", "The formation energy is relative to solid Hg, fcc Rh and trigonal Se.", "Our list of phases has no other structure of this formula, so none was compared."], "caution": "Some of these results are doubtful; see the notes after them.", "structure": {"origin_choice": 2, "cell": {"a": 10.717}, "sites": [["Hg", "8a", 0.125, 0.125, 0.125], ["Rh", "16d", 0.5, 0.5, 0.5], ["Se", "32e", 0.268, 0.268, 0.268]], "relaxed_in": "r²SCAN", "before_relaxation": {"source": "a calculated one, made by putting other elements into a structure from the Materials Project or the Crystallography Open Database and relaxing it with the learned potential PET-OMat", "space_group": "Fd-3m", "origin_choice": 2, "cell": {"a": 10.849}, "sites": [["Hg", "8a", 0.125, 0.125, 0.125], ["Rh", "16d", 0.5, 0.5, 0.5], ["Se", "32e", 0.2699, 0.2699, 0.2699]]}}, "values": {"formation_energy_eV_per_atom": -0.466, "energy_above_hull_meV_per_atom": 2, "cohesive_energy_eV_per_atom": 3.53, "band_gap_eV": 0.41, "gap_is_direct": false, "least_direct_gap_eV": 0.5, "density_g_per_cm3": 7.8, "volume_Å3_per_atom": 21.98, "magnetic_order": "none", "formation_energy_with_spin_orbit_eV_per_atom": -0.471, "band_gap_with_spin_orbit_eV": 0.32, "least_direct_gap_with_spin_orbit_eV": 0.39, "dimensions_of_bonding": 3, "is_polar": false, "nearest_neighbours_Å": {"Rh–Se": 2.5, "Hg–Se": 2.65}, "neighbours": {"Hg": "4 Se at 2.65 Å [HgSe₄ tetrahedron]", "Rh": "6 Se at 2.50 Å [RhSe₆ octahedron, angles 81 to 99°]", "Se": "3 Rh at 2.50 Å and 1 Hg at 2.65 Å"}, "shortest_distances_of_other_pairs_Å": {"Rh–Rh": 3.79}, "lowest_mixture_of_other_formulas": [{"formula": "HgRh4Se8", "space_group": "C2/m", "share_of_atoms": 0.929, "formation_energy_eV_per_atom": -0.504, "structure_is_by_analogy": true}, {"formula": "Hg", "share_of_atoms": 0.071}], "energy_above_that_mixture_meV_per_atom": 2}, "notes_on_the_results": {"notes": ["With a gap as narrow as this crystal's, r²SCAN can put the wrong valley lowest, as it does in Ge.", "Through its 4 Se, Hg shares corners with 12 Rh. Through its 6 Se, Rh shares edges with 6 Rh, and corners with 6 Hg.", "No moments survive from a start with parallel spins.", "The band gap is indirect, from a point near k = (0.5, 0.5, 0) to a point near k = (0.77, 0, 0). The least direct gap lies at a point near k = (0.71, 0, 0). Here k is in the reciprocal axes of the conventional cell.", "Spin–orbit coupling changes the gap by at most a third, and on average narrows the direct gaps by under a third of the least one, so the bands are taken not to be inverted by it.", "In r²SCAN, a gap as narrow as this crystal's is often half the real one, or less."]}, "run_times": {"relaxation_and_ground_state": ["The learned potential PET-MAD, first guess at the structure, which DFT may not use (14 atoms): 10 s on 4 vCPUs (AMD EPYC).", "r²SCAN single point, 4 runs (14 atoms): from 13 s (4×4×4 k-mesh) to 16 s (128 k-points) on 4 vCPUs (Intel Xeon), summing to 57 s.", "r²SCAN relaxation (14 atoms, 4×4×4 k-mesh, 5 steps): 20 s on 4 vCPUs (Intel Xeon).", "r²SCAN single point with band energies, 3 runs (14 atoms, 4×4×4 k-mesh): from 19 s (bands at 11 k-points) to 28 s (bands at 29 k-points) on 4 vCPUs (Intel Xeon), summing to 73 s.", "r²SCAN+SOC single point with band energies, 2 runs (14 atoms, 4×4×4 k-mesh): 8 s (bands at 10 k-points) and 18 s (with a search for the band edges over many further k-points) on 16 vCPUs.", "Together these used 18 vCPU-minutes."]}}